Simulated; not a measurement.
{"step": "Ta(NH)Cl3* + H* → Ta(NH)Cl2* + HCl*", "face": "ε-TaN(10-11)", "about": "Part of a network of reactions for the thermal atomic layer deposition of TaN on itself. The slab was cut from the crystal at rev-vdW-DF2's lattice (a = 5.210, c = 2.913 Å), and is 9.2 Å thick, with its lowest 58% of atoms held and N outermost. In rev-vdW-DF2 it had the lowest surface energy of 12 endings with the film's own formula, of 4 low-index faces that aren't polar, each in its smallest cell. In rev-vdW-DF2's tests of this slab with Cl, CO and an adatom, a finer k-mesh than the energies' moved an energy of adsorption by up to 0.02 eV (0.7%), a wider cell (where the site was the same) by 0.006 eV (0.3%), and more held layers by 0.03 eV (1.1%), where the percentages are of those energies' mean size. Vibrations are taken on a rigid slab, so by the reduced mass the stretch of a bond to one of its N, other than H's, can be a quarter or more too low. The film is taken to be this form of the crystal, though it may grow in another, or be amorphous.", "method": "Plane-wave PAW DFT in our DFT code. rev-vdW-DF2 made the structures and vibrations, from starts that learned potentials proposed, and r²SCAN+rVV10, optB88-vdW and RPBE are single points on those structures. optB88-vdW is close kin to rev-vdW-DF2, so their agreement shows little, and RPBE has no dispersion, so it binds large fragments too weakly. A star marks what is adsorbed. Each fragment is alone in its cell on a clean face, where a film that grows is crowded and rough. Energies are electronic, with no zero-point energy unless they say so. The slab is Ta48N48, with its lowest 56 atoms held, in a cell of 1.12 nm² by 25 Å, with a dipole correction. Its k-mesh is 2×2 shifted for structures and 3×3 shifted for energies, which are extrapolated from a Gaussian smearing of 0.2 eV. Each energy had a search for lower electronic states. rev-vdW-DF2's also tested for a magnet, and the other methods have spin only where it found one. Reactants and products are each at their lowest found, and apart, from runs that aren't among those timed here.", "search": "The learned potential PET-MAD began 36 scans and 80 guesses with the bonds half made, and refined the lowest.", "known_errors": ["Against 9 binding energies of H, O and small molecules on Ru, Rh and Ir, derived from measurements, the mean absolute error was 0.33 eV (29% of the mean size) in rev-vdW-DF2, 0.49 (43%) in r²SCAN+rVV10, 0.33 (29%) in optB88-vdW and 0.29 (25%) in RPBE. In rev-vdW-DF2, all of them were too strong. RPBE's error is mostly that of NH₃ and two alkanes, which it binds too weakly or not at all. In rev-vdW-DF2, 7 differences between them of over 0.2 eV (0.61 on average) were 25% off, and 100% had the right sign. So rev-vdW-DF2 missed our pass mark (0.2 eV and 25%, with differences under 50% off and 85% right in sign). Trends between faces are barely tested. No measured case had a halogen, a precursor or a large ligand, or was on Mo or a compound.", "In all 26 whole reactions that were checked against tabulated enthalpies (of metal halides, carbonyls and RuO₄), all four methods put the way from the gaseous precursor to the film too far uphill, by a mean 1.6 to 1.9 eV a molecule (47% to 57% of the mean size). Their spread doesn't show this error, and how it's shared among the steps is unknown.", "A random 162 steps were searched again on PET-MAD alone, about three times as hard and from another seed. In rev-vdW-DF2 its top was over 0.1 eV lower (about 14% of a typical barrier) in 24, and that much higher in 11. Only 10 of the lower ones were converged saddles that lead to the products, and those were at most 0.5 eV lower.", "As a test of the program alone, VASP made r²SCAN+rVV10 single points on the same structures for 1099 steps of smaller fragments without spin. Its barriers differed from our DFT code's by a mean 0.004 eV (0.6% of their mean size), and by at most 0.03."], "outcome": "Its barrier is unknown, which doesn't show that the step is slow. The search with the potential found no path from these reactants to these products.", "notes": ["HCl* has no energy, as it relaxed to Cl* + H*."], "run_times": ["a search for a fragment's poses with the learned potential PET-MAD (102 atoms): 1,034 s on 16 vCPUs (Intel Xeon).", "a search for a step's saddles with the learned potential PET-MAD (103 atoms): 2,151 s on 16 vCPUs (AMD EPYC)."]}